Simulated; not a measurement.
{"formula": "Y6PdZn5", "space_group": "Immm", "property": "electric field gradients and quadrupole couplings", "method": {"name": "r²SCAN", "program": "dft", "known_error": "In our tests on 74 crystals, 83 quadrupole couplings of various elements lay typically 10% from the measured ones, and within 25% four times in five, though small ones can be far off."}, "notes": ["The gradients are for atoms at rest. Vzz is the tensor's principal value of largest size. A coupling is the size of eQVzz/h, for the isotope's tabulated quadrupole moment Q (Stone, IAEA, INDC(NDS)-0833, 2021). A site's number counts its element's sites in the structure's order."], "caution": "Some of these results are doubtful; see the notes after them.", "values": {"sites": {"Y1": {"Vzz_1e21_V_per_m2": -1.02, "asymmetry": 0.8}, "Y2": {"Vzz_1e21_V_per_m2": -0.96, "asymmetry": 0.12}, "Pd": {"Vzz_1e21_V_per_m2": null}, "Zn1": {"Vzz_1e21_V_per_m2": 1.65, "asymmetry": 0.12, "Vzz_axis": "along b", "isotope": "67Zn", "quadrupole_coupling_size_MHz": 4.88, "highest_NQR_line_MHz": 1.46}, "Zn2": {"Vzz_1e21_V_per_m2": -0.51, "asymmetry": 0.93, "Vzz_axis": "along b", "isotope": "67Zn", "quadrupole_coupling_size_MHz": 1.5, "highest_NQR_line_MHz": 0.402}, "Zn3": {"Vzz_1e21_V_per_m2": -0.27, "asymmetry": 0.78, "Vzz_axis": "along c", "isotope": "67Zn", "quadrupole_coupling_size_MHz": 0.805, "highest_NQR_line_MHz": 0.221}}}, "structure": {"cell": {"a": 5.023, "b": 7.09, "c": 15.081}, "sites": [["Y", "4g", 0, 0.2461, 0], ["Y", "8l", 0, 0.2522, 0.3352], ["Pd", "2b", 0, 0.5, 0.5], ["Zn", "2c", 0.5, 0.5, 0], ["Zn", "4i", 0, 0, 0.1725], ["Zn", "4j", 0.5, 0, 0.3319]], "relaxed_in": "r²SCAN", "starting_structure": "a calculated one from the Alexandria database"}, "ground_state": {"method": "r²SCAN", "program": "dft", "energy_above_hull_meV_per_atom": 2, "magnetic_order": "none"}, "notes_on_the_results": {"notes": ["In 10²¹ V/m², Vzz comes out as −0.5 (asymmetry 0.73) at Pd. That isn't given as a value, since it changes much with the k-points.", "At Zn2, a coarser mesh of k-points changes the gradient by 14%.", "At Zn3, a coarser mesh of k-points changes the gradient by 14%.", "At Y1 and Y2, a coarser mesh of k-points may change the gradient by up to a quarter, or by 0.04 × 10²¹ V/m² where it is small.", "Where the asymmetry is near 1, Vzz's sign and axis say little."]}, "run_times": {"this_property": ["r²SCAN single point with electric field gradients (12 atoms, 648 k-points): 18 s on 16 vCPUs (AMD EPYC).", "r²SCAN single point with electric field gradients (12 atoms, 320 k-points): 26 s on 4 vCPUs (AMD EPYC).", "Together these used 6.5 vCPU-minutes."]}}